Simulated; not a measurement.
{"formula": "MgRu2B2", "space_group": "P4/mbm", "property": "orbital make-up of the electronic states", "method": {"name": "r²SCAN, with Löwdin's projections of the states", "program": "our DFT code", "known_error": "In our tests on 61 crystals, our DFT code and VASP agreed within 0.05 eV on a centre and 1 point on a share nine times in ten, but another choice of orbitals often changes a share by 10 to 60% of itself, and typically moves a centre by 0.1 eV, or by 0.3 for an early metal's d and 0.7 for a metal's p."}, "notes": ["Our DFT code projects the states on free atoms' orbitals, made orthogonal by Löwdin's method, and our own script averages over energy, so counts and shares are approximate.", "A shell's centre is the mean energy of the middle 80% of its filled states, over all its element's atoms, and its marks are the means around their 10% and 90% points. Its count includes its share of the bonds, so a formally empty shell has one too.", "Energies are from the Fermi level, and states are counted down to −12 eV, or −17 for B 2p. A shell may have gaps between its marks, so its centre is a mean and needn't be a level. Weight in a distant band can pull a mark far out, and the centre too.", "Densities of states are of both spins, and are converged to about 5%, except beside narrow peaks and in dips. Those at the Fermi level are averaged over about 0.1 eV, so beside a steep edge they take in its tail.", "The rest of the states lies in shells that aren't named, such as most elements' outer s, or in no orbital, as between the atoms. Most metals' empty p shells aren't projected on, so their neighbours' counts and shares take in part of that weight."], "structure": {"cell": {"a": 6.073, "c": 2.869}, "sites": [["Mg", "2a", 0, 0, 0], ["Ru", "4h", 0.1607, 0.6607, 0.5], ["B", "4g", 0.382, 0.882, 0]], "relaxed_in": "r²SCAN", "starting_structure": "a calculated one from the Alexandria database"}, "values": {"filled_shells": {"Ru 4d": {"electrons_per_atom": 7.4, "centre_eV": -3.37, "lower_mark_eV": -6.7, "upper_mark_eV": -0.8}, "B 2p": {"electrons_per_atom": 2.5, "centre_eV": -4.94, "lower_mark_eV": -8.3, "upper_mark_eV": -2.1}}, "states_at_the_fermi_level_per_eV_per_atom": 0.39, "mean_states_per_eV_per_atom_in_ranges_from_the_fermi_level": {"−1.5 to 0 eV": 0.42, "−0.3 to 0 eV": 0.44, "0 to 0.3 eV": 0.3, "0 to 1.5 eV": 0.4}, "shares_at_the_fermi_level_percent": {"Ru 4d": 75, "B 2p": 16, "the rest": 9}, "states_at_the_fermi_level_per_eV_per_atom_of_its_element": {"Ru 4d": 0.73, "B 2p": 0.16}}, "ground_state": {"method": "r²SCAN", "program": "our DFT code", "energy_above_hull_meV_per_atom": 94, "magnetic_order": "none"}, "notes_on_the_results": {"notes": ["Within 1.5 eV of the Fermi level the density of states, per eV and atom and averaged over about 0.1 eV, is highest (0.64) at +0.70 eV. Within 1.5 eV of the Fermi level it is lowest (0.18) at +0.35 eV."]}, "run_times": {"this_property": ["Our DFT code, r²SCAN single point with density of states (10 atoms, 432 k-points, 2,783-point k-mesh for the density of states): 12 s on 16 vCPUs (Intel Xeon)."]}}